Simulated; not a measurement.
{"formula": "Sr3Ni2O6", "space_group": "R-3c", "property": "electronic permittivity and Born charges", "method": {"name": "HSE06 perturbation theory, with the ions held, on the structure from r²SCAN+U (U = 2.4 eV on Ni), in its magnetic order", "program": "dft", "known_error": "In our tests of HSE06 on 15 magnetic insulators, beside four in which it gave no value or didn't finish, the electronic permittivity was typically 6% from the measured one, and no crystal's mean error was much over 10%, except in two compounds of Eu, whose values were 20 and 51% too high."}, "notes": ["The indices and the reflectance, at normal incidence, hold well below the gap and above the vibrations, and the polarisability is by Clausius and Mossotti's relation. A single permittivity is a mean over directions, and the single index and the reflectance follow from the mean electronic permittivity. The principal indices are listed lowest first, and the birefringence is their spread.", "Tensors have x along a and y in the plane of a and b, and a Born tensor is that of the atom at its site's listed position, with a row for each direction of the field. An element's sites are numbered in the structure's order.", "The structure's stability wasn't tested in HSE06.", "The remaining notes are on the crystal's structure and ground state.", "In our tests on oxides of divalent Mn or Ni, the gap in r²SCAN with a U was mostly too narrow, by up to 1.8 eV.", "r²SCAN+U can choose the wrong magnetic order, or give one to a crystal that really has none."], "caution": "The crystal's structure or ground state is in some doubt; see the notes after the results.", "structure": {"cell": {"a": 9.486, "c": 10.777}, "sites": [["Sr", "18e", 0.3663, 0, 0.25], ["Ni", "6a", 0, 0, 0.25], ["Ni", "6b", 0, 0, 0], ["O", "36f", 0.0252, 0.1691, 0.3917]], "relaxed_in": "r²SCAN+U (U = 2.4 eV on Ni)", "starting_structure": "a guess, made by putting other elements into another crystal's structure, and relaxing or resizing it with learned potentials"}, "values": {"electronic_permittivity": 4.55, "refractive_index": 2.13, "principal_refractive_indices": [2.073, 2.073, 2.249], "birefringence": 0.177, "reflectance_below_the_gap": 0.131, "electronic_polarisability_Å3_per_formula_unit": 18.1, "electronic_permittivity_tensor": [[4.3, 0, 0], [0, 4.3, 0], [0, 0, 5.06]], "born_charges_e": [{"site": "Sr", "mean": 2.67, "tensor": [[2.67, 0, 0], [0, 3.1, 0.44], [0, 0.37, 2.25]]}, {"site": "Ni1", "mean": 1.95, "tensor": [[1.03, 0, 0], [0, 1.03, 0], [0, 0, 3.79]]}, {"site": "Ni2", "mean": 2.31, "tensor": [[1.98, 0, 0], [0, 1.98, 0], [0, 0, 2.98]]}, {"site": "O", "mean": -2.05, "tensor": [[-1.57, 0.49, -0.16], [0.38, -2.32, 0.39], [-0.28, 0.58, -2.25]]}]}, "ground_state": {"method": "r²SCAN+U", "program": "dft", "energy_above_hull_meV_per_atom": 0, "magnetic_order": "ferromagnetic", "kind_of_order_is_decided_in_this_method": false}, "notes_on_the_results": {"notes": ["The remaining notes are on the crystal's structure and ground state.", "The magnetic order is undecided, since the lowest states are too close to rank with confidence.", "The gap depends on the order: in r²SCAN+U and on the same k-points, another state, with opposed spins and no net moment, has a gap that is 0.06 eV wider."]}, "run_times": {"this_property": ["HSE06 single point (22 atoms, 3×3×3 k-mesh, spin-polarised): 70 s on 16 vCPUs (AMD EPYC).", "HSE06 DFPT permittivity and Born charges with their ground state (22 atoms, 3×3×3 k-mesh, 4×4×4 k-mesh for the field's response in a reduced basis, 2×2×2 k-mesh for the exact exchange in that response, spin-polarised): 90 min on 32 vCPUs (Intel Xeon).", "Together these used 48 vCPU-hours."]}}